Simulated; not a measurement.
{"formula": "Ca3(BO3)2", "space_group": "R-3c", "property": "Seebeck coefficient against doping and temperature", "of": {"carriers": "holes"}, "method": {"name": "Boltzmann equation at a constant relaxation time, on r²SCAN's bands with spin–orbit coupling", "program": "The DFT code and BoltzTraP2 26.3.1"}, "notes": ["BoltzTraP2 interpolated the bands from 119 k-points that symmetry leaves distinct, and misses further points near the edges by about 1 meV.", "Each mass is that of one parabolic band with as many holes and the same conductivity or Seebeck coefficient.", "The values without an axis are for grains of all orientations side by side.", "While one sign of carrier conducts, the coefficient depends on how the relaxation time changes with energy, and not on its length. The second set of values has scattering in proportion to the density of states, which in doped crystals missed measurements by more, nearly always falling short, and sometimes had the wrong sign.", "Doping only moves the Fermi level in the static crystal's bands, which is crude at 10²¹ per cm³. Phonon drag and polarons are left out, and whether the crystal can be so doped or so heated isn't calculated.", "The remaining notes are on the crystal's structure and ground state.", "The gap in r²SCAN is typically 20 to 30% too narrow, by our tests."], "caution": "Some of these results are doubtful; see the notes after them.", "values": {"net_doping_per_cm3": [1e+18, 1e+19, 1e+20, 1e+21], "seebeck_coefficient_microvolt_per_K": {"300 K": [665, 466, 270, 96], "600 K": [740, 542, 344, 154], "900 K": [780, 581, 383, 188]}, "seebeck_coefficient_with_scattering_by_density_of_states_microvolt_per_K": {"300 K": [627, 429, 235, 65], "600 K": [699, 501, 303, 113], "900 K": [738, 540, 342, 146]}, "seebeck_coefficient_by_axis_microvolt_per_K": {"a": {"300 K": [664, 466, 269, 94], "600 K": [738, 539, 342, 150], "900 K": [774, 576, 378, 182]}, "c": {"300 K": [685, 487, 293, 132], "600 K": [794, 596, 399, 212], "900 K": [856, 658, 460, 267]}}, "conductivity_over_relaxation_time_1e18_per_ohm_m_s": {"300 K": [0.015, 0.15, 1.5, 14], "600 K": [0.013, 0.13, 1.3, 12], "900 K": [0.011, 0.11, 1.1, 9.8]}, "conductivity_over_relaxation_time_by_axis_1e18_per_ohm_m_s": {"a": {"300 K": [0.022, 0.22, 2.2, 20], "600 K": [0.019, 0.19, 1.9, 17], "900 K": [0.015, 0.15, 1.5, 14]}, "c": {"300 K": [0.0016, 0.016, 0.16, 1.8], "600 K": [0.0018, 0.018, 0.19, 2.0], "900 K": [0.002, 0.02, 0.2, 2.1]}}, "fermi_level_below_the_valence_band_top_eV": {"300 K": [-0.14, -0.08, -0.02, 0.08], "600 K": [-0.33, -0.21, -0.09, 0.05], "900 K": [-0.55, -0.37, -0.19, 0.01]}, "conductivity_mass_in_electron_masses": {"300 K": [1.8, 1.8, 1.8, 2.0], "600 K": [2.1, 2.1, 2.1, 2.3], "900 K": [2.6, 2.6, 2.6, 2.9]}, "seebeck_mass_in_electron_masses": {"300 K": [3.8, 3.8, 3.7, 3.4], "600 K": [3.4, 3.4, 3.4, 3.2], "900 K": [3.1, 3.1, 3.0, 2.9]}, "highest_power_factor_over_relaxation_time_1e10_W_per_m_K2_s": {"300 K": 15, "600 K": 29, "900 K": 34}, "doping_at_that_power_factor_per_cm3": {"300 K": 4e+20, "600 K": 8e+20, "900 K": 1e+21}, "seebeck_coefficient_at_that_power_factor_microvolt_per_K": {"300 K": 156, "600 K": 172, "900 K": 188}, "gap_of_these_bands_eV": 5.67}, "structure": {"cell": {"a": 8.624, "c": 11.773}, "sites": [["Ca", "18e", 0.3586, 0, 0.25], ["B", "12c", 0, 0, 0.1174], ["O", "36f", 0.0129, 0.1663, 0.385]], "relaxed_in": "r²SCAN", "starting_structure": "a measured one from the Crystallography Open Database"}, "ground_state": {"method": "r²SCAN", "program": "dft", "energy_above_hull_meV_per_atom": 0, "magnetic_order": "none"}, "notes_on_the_results": {"notes": ["The bands have a gap of 5.67 eV, against a gap of 5.67 eV without spin–orbit coupling.", "Within 0.3 eV of their top, the valence bands have maxima at Γ (one valley).", "The highest power factor is sought among the dopings of 10¹⁷ to 10²¹ per cm³ that give the coefficient the carriers' own sign, and leave the Fermi level within 0.5 eV of the gap. At 900 K it is still rising at one of those limits.", "The remaining notes are on the crystal's structure and ground state.", "Learned potentials relaxed some other structures of this formula and put them higher, and DFT didn't calculate them, so one may still be lower."], "on_the_method": {"known_error": "In our only tests with gaps over 1 eV in r²SCAN, on three oxides and TiCoSb, whose gaps reach 2.2 eV, it fell short of all 14 measured coefficients, typically by a third."}}, "run_times": {"this_property": ["r²SCAN+SOC single point with band energies, 3 runs (22 atoms, 50 k-points): from 14 s (bands at 26 k-points) to 59 s (bands at 101 k-points) on 16 vCPUs (AMD EPYC), summing to 89 s.", "BoltzTraP2, band interpolation and Boltzmann transport (22 atoms, 17 bands, 119 irreducible k-points): 5 s on 4 vCPUs (AMD EPYC).", "BoltzTraP2, band interpolation and search for valleys (22 atoms, 17 bands, 119 irreducible k-points): 3 s on 4 vCPUs (AMD EPYC).", "Together these used 24 vCPU-minutes."]}}